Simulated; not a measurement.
{"formula": "MgWO4", "space_group": "Pbcn", "property": "large polarons", "method": {"name": "r²SCAN, by Fröhlich's model and Feynman's solution of it, from the band masses, the Born charges and the vibrations at Γ", "program": "dft", "known_error": "In our tests on six simple semiconductors and halides, the electrons' coupling lay within 20% of the value that follows from measurements in five (listed by Devreese, arXiv:cond-mat/0004497) and was half of it in CuCl (whose measured phonon we took from memory), and holes, edges of d or f bands and compounds of Pb, Bi or Po weren't tested."}, "notes": ["Spin–orbit coupling is left out. Where an edge is made of the levels of W, other than s levels, it can change that carrier's mass severalfold, and the other values change with the mass.", "Masses are in electron masses, at the polar phonons' energy from each band edge, and α is the Fröhlich coupling. The model leaves out short-range forces, which can trap a carrier whatever its α.", "Here k is in the reciprocal vectors of the cell that is given.", "The remaining notes are on the crystal's structure and ground state.", "In a wide-gap oxide of Ti, V, Nb, Ta, Mo or W, the gap in r²SCAN is typically 0 to 15% below the measured edge of absorption, by our tests."], "caution": "The crystal's structure or ground state is in some doubt; see the notes after the results.", "structure": {"cell": {"a": 4.691, "b": 5.733, "c": 9.952}, "sites": [["Mg", "4a", 0, 0, 0], ["W", "4c", 0, 0.3546, 0.25], ["O", "8d", 0.1941, 0.2765, 0.0953], ["O", "8d", 0.2425, 0.0484, 0.3258]], "relaxed_in": "r²SCAN", "starting_structure": "a calculated one from the Alexandria database"}, "values": {"electron_frohlich_coupling": 4.49, "electron_polaron_binding_meV": 366, "electron_polaron_mass_m_e": null, "hole_frohlich_coupling": 4.04, "hole_polaron_binding_meV": 327, "hole_polaron_mass_m_e": 8.7, "mean_longitudinal_polar_phonon_meV": 76}, "ground_state": {"method": "r²SCAN", "program": "dft", "energy_above_hull_meV_per_atom": 49, "magnetic_order": "none"}, "notes_on_the_results": {"notes": ["ε∞ is 4.16 and ε₀ is 14.2, and 1/ε∞ − 1/ε₀, as a mean over directions, is 0.169. The longitudinal polar modes that screen most lie between 43 and 111 meV.", "Electrons, at a point near k = (0, 0.2, 0): the conductivity mass is 6.0, and α uses ⟨√m⟩² = 3.8. Summed over the polar modes, α is 4.49, and with a mean phonon of 76 meV the length √(ħ/2mω) is 3.6 Å. The polaron is bound by 366 meV, and its mass is 20. By direction and band, the masses run from about 2.6 to 8.9 or more, so one mass stands for them only roughly. So heavy a carrier, with so short a length, may really be a small polaron, which this model doesn't describe. Many carriers would lie further from the edge than the band was followed, so the conductivity mass and the polaron's mass are rough. At 0.44 Å⁻¹ from this edge the band is still within 0.03 eV of it, where even the heaviest fitted mass would put it 0.08 eV away. So the band is flatter along that way than the model takes it to be, or has another valley there, and these carriers' values are rough. By another interpolation of the bands, summed over the whole zone with any other valleys, the conductivity mass is about 5.3 instead, so the polaron's mass counts as no value.", "Holes, at a point near k = (0.14, 0, 0): the conductivity mass is 2.8, and α uses ⟨√m⟩² = 3.0. Summed over the polar modes, α is 4.04, and with a mean phonon of 76 meV the length √(ħ/2mω) is 4.1 Å. The polaron is bound by 327 meV, and its mass is 8.7. With the band's anisotropy, the coupling adds to the polaron's mass, to first order, as α = 4.72 would in a round band. By direction and band, the masses run from about 1.8 to 11 or more, so one mass stands for them only roughly. So heavy a carrier, with so short a length, may really be a small polaron, which this model doesn't describe. The band is no ellipsoid, and by a rough estimate its warping could change the polaron's mass by a tenth to a fifth.", "Each band within 0.12 eV of an edge is calculated out to 0.4 Å⁻¹ from it, and interpolated smoothly between the calculated directions. The conductivity mass is from the carriers' mean squared speed in those bands, by Boltzmann's weights. Their kT is set to two fifths of the phonons' energy, so that a parabolic band's current would be carried at that energy.", "For the coupling and the range of masses, a band is taken as a parabola in each direction, which understates α and the polaron's mass where it flattens further out. Where it doesn't reach the phonons' energy, the parabola is fitted where it comes nearest to that, and is rough. In the coupling, a split-off band counts by its Boltzmann factor at 300 K, or is left out if it's over 0.04 eV away and flat in some direction. A polaron's mass is the conductivity mass times the factor that Feynman's whole solution gives for the ellipsoid that best fits its band.", "The remaining notes are on the crystal's structure and ground state.", "The crystal lies 49 meV per atom above another structure of this formula, a measured one (COD 9013903) in space group P2/c."]}, "run_times": {"this_property": ["r²SCAN DFPT Γ-point phonons, permittivity and Born charges with their ground state (24 atoms, 36 k-points, further k-points of its own for the field's response): 88 s on 16 vCPUs (Intel Xeon).", "r²SCAN single point with band energies, 2 runs (24 atoms, 36 k-points): 7 s (bands at 99 k-points) and 12 s (bands at 98 k-points) on 16 vCPUs (AMD EPYC).", "r²SCAN single point with band energies (24 atoms, 36 k-points, bands at 1 k-point): 5 s on 4 vCPUs (AMD EPYC).", "r²SCAN single point with band energies (24 atoms, 36 k-points, bands at 338 k-points): 1.7 min on 4 vCPUs (Intel Xeon).", "Together these used 36 vCPU-minutes."]}}